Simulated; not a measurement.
{"formula": "BAs", "space_group": "P6_3mc", "property": "infrared spectrum", "method": {"name": "r²SCAN, from the harmonic vibrations at Γ and the Born charges", "program": "dft", "known_error": "In our tests of r²SCAN on 200 measured infrared and Raman lines of 41 crystals, half of the frequencies were within 1.6% and nine in ten within 7%, soft ones worst, but no intensity was compared with a measurement."}, "notes": ["By symmetry, the optical modes are 2E2, seen in Raman spectra alone; A1 + E1, seen in both Raman and infrared spectra; and 2B1, seen in neither.", "Only a few kinds of bond are examined in naming a mode's motion, so it may also stretch others.", "The lines are at their harmonic, transverse frequencies. Stability away from Γ wasn't calculated. Intensities are areas, averaged over directions and for a mole of the formula as it's written. A relative one has the largest as 100, and is null where symmetry forbids the line. Brackets give the direction of the field that is absorbed. Only the main shares of the kinetic energy are given.", "The remaining notes are on the crystal's structure and ground state.", "The gap in r²SCAN is typically 20 to 30% too narrow, by our tests."], "caution": "The crystal's structure or ground state is in some doubt; see the notes after the results.", "structure": {"cell": {"a": 3.366, "c": 5.574}, "sites": [["B", "2b", "1/3", "2/3", 0], ["As", "2b", "1/3", "2/3", 0.3742]], "relaxed_in": "r²SCAN", "starting_structure": "a calculated one from the Alexandria database"}, "values": {"infrared_active_lines": 2, "strongest_line_cm-1": 696, "its_intensity_km_per_mol": 32.2, "total_intensity_km_per_mol": 47.8, "highest_polar_longitudinal_frequency_cm-1": 699, "lines": [{"frequency_cm-1": 139, "symmetry": "E2", "relative_intensity": null, "raman_active": true, "kinetic_energy": "As 90%"}, {"frequency_cm-1": 315, "symmetry": "B1", "relative_intensity": null, "raman_active": false, "kinetic_energy": "As 100%"}, {"frequency_cm-1": 665, "symmetry": "E2", "relative_intensity": null, "raman_active": true, "kinetic_energy": "B 90%", "motion": "stretches B–As"}, {"frequency_cm-1": 690, "symmetry": "A1 (∥ c)", "relative_intensity": 49, "raman_active": true, "kinetic_energy": "B 87%", "motion": "stretches B–As"}, {"frequency_cm-1": 696, "symmetry": "E1 (⊥ c)", "relative_intensity": 100, "raman_active": true, "kinetic_energy": "B 87%", "motion": "stretches B–As"}, {"frequency_cm-1": 707, "symmetry": "B1", "relative_intensity": null, "raman_active": false, "kinetic_energy": "B 100%", "motion": "stretches B–As"}]}, "measured": ["Measured on BAs (zinc blende, F-43m): zone-centre LO phonon 714 cm⁻¹ (Raman scattering)."], "ground_state": {"method": "r²SCAN", "program": "dft", "energy_above_hull_meV_per_atom": 30, "magnetic_order": "none"}, "notes_on_the_results": {"notes": ["The Born charges, as means over directions and each element's atoms, are −0.39 for B and 0.39 for As.", "The remaining notes are on the crystal's structure and ground state.", "Another structure of this formula, a measured one (COD 9008833) in space group F-43m, lies 12 meV per atom below the crystal."]}, "run_times": {"this_property": ["r²SCAN DFPT Γ-point phonons, permittivity and Born charges with their ground state (4 atoms, 320 k-points, 847-point k-mesh for the density and further k-points of its own for the field's response): 34 s on 4 vCPUs (AMD EPYC)."]}}